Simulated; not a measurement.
{"formula": "Y2AgTe", "space_group": "Cmcm", "property": "optical response and colour of a metal", "method": {"name": "r²SCAN+rVV10", "program": "dft", "known_error": "In our tests on 21 metals, its reflectance near 633 nm missed the measured one by 4 percentage points in the median, but by 19 to 28 in copper, TiN and AuAl₂, and in an earlier test by 38 in VN."}, "notes": ["The spectrum is that of independent particles, without local fields or spin–orbit coupling. The free electrons' damping isn't calculated, but taken as 0.1 eV. The transitions between bands are smeared by 0.1 eV, and their lifetimes, which would smooth peaks and dips, are left out.", "A reflectance is a flat surface's at normal incidence, and the colour is that of its mirror reflection in daylight. They and ε are means over polarisations. The film is free-standing and has that mean ε, and the sunlight is AM1.5G. The sphere is far smaller than the wavelength, and a value for a range is a mean over photon energy. The dip is the lowest clear local minimum from 390 to 750 nm, and its place is only rough.", "r²SCAN+rVV10 puts the filled d bands of Ag too high, so any transitions from them begin too low, in a true metal by some tenths of an eV.", "The lowest plasmon is taken as the first energy at which ε₁ rises through zero with an ε₂ under 2, or under 5 if that zero is sharp. The strongest peak of energy loss can lie far higher. Over 8 eV ε₁ often grazes zero, so the plasmon can be many eV wide, and another zero could have counted. Its energy hasn't been tested against measurement."], "structure": {"cell": {"a": 4.157, "b": 23.769, "c": 4.348}, "sites": [["Y", "4c", 0, 0.0639, 0.25], ["Y", "4c", 0, 0.3289, 0.25], ["Ag", "4c", 0, 0.4591, 0.25], ["Te", "4c", 0, 0.1951, 0.25]], "relaxed_in": "r²SCAN+rVV10", "starting_structure": "a calculated one from the Alexandria database"}, "values": {"unscreened_plasma_energy_of_free_electrons_eV": 2.77, "least_unscreened_plasma_energy_over_polarisations_eV": 1.64, "polarisation_of_plasmon_and_onset": "along a", "lowest_plasmon_eV": 14.14, "interband_onset_eV": null, "reflectance_percent": {"450 nm": 26, "550 nm": 30, "633 nm": 48, "650 nm": 50}, "permittivity_at_633_nm": {"ε1": -2.3, "ε2": 7.3}, "dip_in_reflectance": {"wavelength_nm": 440, "reflectance_percent": 26}, "interband_ε2": {"0.5 eV": 58, "0.75 eV": 33, "1 eV": 22, "1.25 eV": 19, "1.5 eV": 13, "2 eV": 6.8, "3 eV": 6.3, "5 eV": 7.1}, "plasmonic_quality_−ε1/ε2_at_633_nm": 0.32, "colour_CIELAB": {"L*": 64, "a*": 14, "b*": 10, "C*": 17}, "sunlight_absorbed_by_an_opaque_piece_percent": 51, "daylight_through_a_10_nm_film_percent": 57, "width_of_hyperbolic_range_eV": 0.0, "absorption_of_a_small_sphere_in_water_um2_per_um3": {"400 to 700 nm": 25, "700 to 1350 nm": 9.3}, "mean_interband_ε2_from_800_to_2500_nm": 27}, "ground_state": {"method": "r²SCAN+rVV10", "program": "dft", "energy_above_hull_meV_per_atom": 21, "magnetic_order": "none"}, "notes_on_the_results": {"notes": ["The free electrons' plasma energy is 2.77 eV (3.5 along a, 1.6 along b and 2.8 along c). The plasmon is given for light polarised along a, where the crystal conducts best. That polarisation's ε₁ first rises through zero at 2.30 eV, but with an ε₂ of 4.6 that is too damped to count as a plasmon. With such a loss a zero counts only if its width is under a fifth of its energy, and this one's width is 0.92 eV. The lowest zero that is sharp, or has little loss, is the plasmon at 14.14 eV.", "Up to 8 eV, the mean ε₂ of the transitions between bands has a local peak of 8.5 at 6.1 eV. For light polarised along a, the ε₂ of the transitions between bands is already over 1 at 0.3 eV, the lowest energy that is looked at, so no onset is given. A clear window, in which it stays under 1 just above the plasmon, is looked for only where the plasmon lies under 5 eV.", "At 633 nm, by axis, ε is −3.5 + 6.8i along a, 0.21 + 9.8i along b and −3.6 + 5.2i along c. Depending on the polarisation, it reflects 50% along a, 41% along b and 52% along c, a contrast of 10 points by the unrounded values.", "Between 0.5 and 5 eV, a small sphere of it in water absorbs with its most prominent peak at 2.08 eV, where its cross-section for each volume is 34 μm² per μm³ and ε is −1.5 + 4.0i for the polarisation that absorbs most. By 5 eV that cross-section has risen further, to 48. The sphere's plasmon needs ε₁ near −3.5 and a small ε₂.", "From 6.08 eV to 6.62 eV, ε₁ is negative for one polarisation and positive for another, and that is the widest of several such stretches. But to count as hyperbolic it has to be larger in size than ε₂ in both, and no such range is 0.05 eV wide. Within that stretch it comes nearest at 6.20 eV, where ε is −1.6 + 8.0i along a, 1.5 + 7.5i along b and −1.1 + 8.4i along c."]}, "run_times": {"this_property": ["r²SCAN+rVV10 single point with independent-particle optics (8 atoms, 384 k-points, 80 empty bands, k·p interpolation between the k-points): 35 min on 4 vCPUs (AMD EPYC)."]}}